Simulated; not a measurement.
{"formula": "LaRh2GeSb", "space_group": "P4/nmm", "property": "electric field gradients and quadrupole couplings", "method": {"name": "r²SCAN", "program": "dft", "known_error": "In our tests on 74 crystals, 83 quadrupole couplings of various elements lay typically 10% from the measured ones, and within 25% four times in five, though small ones can be far off."}, "notes": ["The gradients are for atoms at rest. Vzz is the tensor's principal value of largest size. A coupling is the size of eQVzz/h, for the isotope's tabulated quadrupole moment Q (Stone, IAEA, INDC(NDS)-0833, 2021). A site's number counts its element's sites in the structure's order.", "Spin–orbit coupling is left out, which can move the gradients at and beside Sb. In our tests it moved some heavy elements' by next to nothing, and Bi's in Bi₂Se₃ by over half."], "caution": "Some of these results are doubtful; see the notes after them.", "structure": {"origin_choice": 2, "cell": {"a": 4.388, "c": 10.473}, "sites": [["La", "2c", 0.25, 0.25, 0.2691], ["Rh", "2a", 0.75, 0.25, 0], ["Rh", "2c", 0.25, 0.25, 0.6126], ["Ge", "2b", 0.75, 0.25, 0.5], ["Sb", "2c", 0.25, 0.25, 0.8605]], "relaxed_in": "r²SCAN", "starting_structure": "a calculated one from the Open Quantum Materials Database"}, "values": {"sites": {"La": {"Vzz_1e21_V_per_m2": 1.57, "asymmetry": 0.0, "isotope": "139La", "quadrupole_coupling_size_MHz": 7.82, "highest_NQR_line_MHz": 1.67}, "Rh1": {"Vzz_1e21_V_per_m2": -2.99, "asymmetry": 0.0}, "Rh2": {"Vzz_1e21_V_per_m2": -0.81, "asymmetry": 0.0}, "Ge": {"Vzz_1e21_V_per_m2": -6.63, "asymmetry": 0.0, "isotope": "73Ge", "quadrupole_coupling_size_MHz": 31.4, "highest_NQR_line_MHz": 5.24}, "Sb": {"Vzz_1e21_V_per_m2": -3.5, "asymmetry": 0.0, "Vzz_axis": "along c (towards a neighbouring Rh)", "isotope": "121Sb", "quadrupole_coupling_size_MHz": 46.0, "highest_NQR_line_MHz": 13.8}}}, "ground_state": {"method": "r²SCAN", "program": "dft", "energy_above_hull_meV_per_atom": 19, "magnetic_order": "none"}, "notes_on_the_results": {"notes": ["By Löwdin's projections, Sb's p orbital along the axis of Vzz holds 1.13 electrons, and the two across it 1.14 each on average. These counts move charge from anions to cations, so they compare only between sites with like neighbours, and to about 0.03 electron. In our tests an imbalance of under 0.2 electron followed the gradient poorly.", "At La, Rh1, Rh2 and Ge, a coarser mesh of k-points may change the gradient by up to a quarter, or by 0.04 × 10²¹ V/m² where it is small."]}, "run_times": {"this_property": ["r²SCAN single point with electric field gradients, 2 runs (10 atoms): 11 s (968 k-points) and 20 s (1,960 k-points) on 16 vCPUs (AMD EPYC).", "r²SCAN single point (10 atoms, 432 k-points): 27 s on 4 vCPUs (AMD EPYC).", "Together these used 10 vCPU-minutes."]}}